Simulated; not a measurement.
{"film": "amorphous In–Ga–Zn oxide (In:Ga:Zn = 3:1:1)", "defect": "none", "method": "Plane-wave PAW DFT in VASP 6.6.1, with the potentials In_d, Ga_d_GW, Zn, O and H, at 450 eV, in a periodic amorphous cell of about 72 metal atoms, made self-consistent at the one k-point (¼, ¼, ¼). Each run begins with a rough one in PBEsol, which in a charged cell gives a BRMIX warning, as it starts from neutral atoms. Every run is a single point at a structure that r²SCAN relaxed in our DFT code, in a cell that a learned potential had quenched. r²SCAN and LAK are meta-GGAs, and HSE06 is a screened hybrid. A quadrupole coupling, as NMR sees it, is C_Q = eQV_zz/h, where V_zz is the largest principal value in size of the electric field gradient at the nucleus, with the atoms at rest and no spin. η is that tensor's asymmetry, from 0 to 1, and near 1 the sign of C_Q means little. Q is 2.85783 for ²H, −25.58 for ¹⁷O, 772 for ¹¹⁵In, 107 for ⁷¹Ga and 122 for ⁶⁷Zn, in mb (Pyykkö, Mol. Phys. 116, 1328, 2018), the last good to 8%. The cores are frozen, so their polarisation is left out. Semicore r²SCAN frees the s and p shells under the metals' d shells, with their _sv_GW potentials at 520 eV. In, Ga and Zn count as bonded to O within 2.65, 2.35 and 2.5 Å, and to H within 2.45, 2.2 and 2.25, and H to O within 1.3.", "film's_making": "The film is modelled by 8 cubic, periodic and stoichiometric cells of 168 atoms, with no surface and no hydrogen of their own. A learned potential cooled each from a melt, at 10 K/ps from 1,900 to 700 K, at no pressure. r²SCAN relaxed the cells to zero pressure, though a cube keeps a shear stress of about 1 GPa, and aged them: it put a vacancy (neutral, and +2) or a proton at each O, or a hydride beside each metal atom, relaxed, undid that and relaxed again, and kept any form that was over 0.04 eV lower with no O–O or metal–metal bond. A wider search can still find lower ones. A sputtered or ALD film isn't made so, and its structure may differ.", "known_errors": "Against PySCF's r²SCAN with all electrons in 11 small molecules, the gradients at In, Ga and Zn were on average 10 to 12% too small with the usual potentials, and 2 to 4% with semicore ones, which free the next s and p shells. With either they were about 4% too small at O, and 3% too large at H. In four cells of amorphous InGaZnO₄, semicore potentials raised In's by 10%, Ga's by 9% and Zn's by 4%. No value here is corrected for that. In five defects' cells with the usual potentials, a cutoff of 600 eV or four k-points moved an element's in r²SCAN by under 1% on average. No larger cell was tried, and no second code has repeated a film.", "lab_check": "Against seven measured couplings of Zn, Ga and O in crystalline oxides and hydroxides, r²SCAN's median miss was 20%, which misses our bar of 15%, LAK's 20% and HSE06's 18%. r²SCAN's were 20 to 26% too small at three Ga, 43% at the one Zn, and up to 17% too large at three O. With semicore potentials, which we tried afterwards, its median miss was 18%. We found none at In or H, or in a film.", "series": "Quadrupole couplings: perfect cells of amorphous In–Ga–Zn oxide (In:Ga:Zn = 3:1:1)", "cell": {"name": "cell 7", "atoms": "In42 Ga14 Zn14 O98", "side_Å": 12.91, "film's_density_g/cm³": 6.27}, "¹¹⁵In": {"columns": "the atom (and its neighbours), its shortest and longest bonds in Å, C_Q in MHz in r²SCAN, LAK, HSE06 and semicore r²SCAN, and η in r²SCAN", "rows": ["0 (6 O) 2.11 2.35 -135 -133 -141 -135 0.80", "1 (6 O) 2.05 2.36 286 283 301 300 0.53", "2 (6 O) 2.15 2.41 189 188 199 219 0.73", "3 (5 O) 2.06 2.22 292 290 305 322 0.60", "4 (5 O) 2.05 2.47 -328 -323 -349 -359 0.52", "5 (5 O) 2.06 2.26 -119 -119 -128 118 0.98", "6 (5 O) 2.08 2.23 152 149 160 177 0.96", "7 (6 O) 2.03 2.64 207 206 215 211 0.30", "8 (6 O) 2.10 2.26 150 148 157 164 0.29", "9 (6 O) 2.09 2.35 124 122 128 138 0.95", "10 (6 O) 2.08 2.35 144 143 150 166 0.83", "11 (5 O) 2.02 2.24 -344 -342 -364 -368 0.21", "12 (5 O) 2.04 2.19 309 306 323 335 0.35", "13 (6 O) 2.11 2.41 -199 -198 -208 -208 0.56", "14 (5 O) 2.01 2.27 -230 -228 -247 -248 0.81", "15 (6 O) 2.12 2.30 223 221 235 242 0.45", "16 (5 O) 2.07 2.57 218 215 230 247 0.69", "17 (5 O) 2.03 2.35 -249 -247 -262 -262 0.21", "18 (6 O) 2.06 2.31 -140 -139 -148 -151 0.68", "19 (6 O) 2.11 2.30 185 184 192 197 0.65", "20 (5 O) 2.00 2.25 -236 -236 -247 -251 0.69", "21 (5 O) 2.09 2.21 275 272 291 302 0.89", "22 (6 O) 2.10 2.28 187 184 197 203 0.82", "23 (4 O) 2.02 2.12 -254 -250 -270 -285 0.57", "24 (6 O) 2.07 2.32 -195 -194 -206 -215 0.75", "25 (5 O) 2.05 2.24 281 278 298 310 0.85", "26 (6 O) 2.05 2.34 -297 -295 -312 -321 0.08", "27 (6 O) 2.07 2.35 203 201 212 225 0.96", "28 (5 O) 2.10 2.26 -252 -249 -267 -276 0.45", "29 (6 O) 2.12 2.53 215 212 227 222 0.68", "30 (6 O) 2.13 2.22 -57 -57 -61 -66 0.84", "31 (6 O) 2.09 2.26 -139 -138 -146 -138 0.69", "32 (7 O) 2.13 2.62 -173 -171 -180 -183 0.63", "33 (6 O) 2.12 2.25 116 115 123 -114 0.87", "34 (6 O) 2.07 2.35 -152 -150 -159 -151 0.20", "35 (6 O) 2.04 2.53 -345 -343 -360 -347 0.79", "36 (5 O) 2.03 2.35 274 271 290 288 0.88", "37 (5 O) 2.06 2.41 236 233 251 -250 0.99", "38 (6 O) 2.12 2.25 -157 -157 -166 -171 0.32", "39 (6 O) 2.08 2.61 279 278 292 302 0.88", "40 (5 O) 2.02 2.31 251 248 263 280 0.68", "41 (6 O) 2.09 2.34 -176 -176 -184 -178 0.63"], "mean_size_of_C_Q_MHz": {"all": {"r²SCAN": 214, "LAK": 212, "HSE06": 225, "semicore r²SCAN": 230}, "the 16 with 5 O": {"r²SCAN": 253, "LAK": 250, "HSE06": 267, "semicore r²SCAN": 274}, "the 24 with 6 O": {"r²SCAN": 187, "LAK": 186, "HSE06": 197, "semicore r²SCAN": 199}}}, "⁷¹Ga": {"columns": "the atom (and its neighbours), its shortest and longest bonds in Å, C_Q in MHz in r²SCAN, LAK, HSE06 and semicore r²SCAN, and η in r²SCAN", "rows": ["42 (5 O) 1.87 2.09 -26.9 -27.1 -27.9 -29.1 0.51", "43 (5 O) 1.85 2.23 13.5 13.6 13.8 14.9 0.51", "44 (5 O) 1.85 2.00 -24.5 -24.8 -25.5 -26.8 0.81", "45 (4 O) 1.85 1.86 -13.7 -13.7 -14.3 -14.9 0.77", "46 (5 O) 1.86 2.01 -9.6 -9.7 -10.1 -10.7 0.41", "47 (4 O) 1.80 1.92 24.2 24.4 25.0 26.3 0.19", "48 (4 O) 1.83 1.99 20.5 20.8 21.2 21.6 0.34", "49 (5 O) 1.82 2.14 -28.7 -28.9 -29.9 -31.1 0.30", "50 (4 O) 1.82 1.89 -13.9 -13.9 -14.4 -15.2 0.93", "51 (5 O) 1.87 2.05 15.0 15.0 15.5 16.5 0.68", "52 (4 O) 1.82 1.93 -16.0 -15.9 -16.6 -17.3 0.66", "53 (5 O) 1.89 2.08 8.8 8.7 9.1 9.2 0.58", "54 (5 O) 1.89 2.07 -15.0 -15.0 -15.4 -16.4 0.75", "55 (4 O) 1.81 1.94 26.8 26.9 27.6 29.1 0.85"], "mean_size_of_C_Q_MHz": {"all": {"r²SCAN": 18.4, "LAK": 18.5, "HSE06": 19.0, "semicore r²SCAN": 19.9}, "the 6 with 4 O": {"r²SCAN": 19.2, "LAK": 19.3, "HSE06": 19.8, "semicore r²SCAN": 20.7}, "the 8 with 5 O": {"r²SCAN": 17.8, "LAK": 17.9, "HSE06": 18.4, "semicore r²SCAN": 19.3}}}, "⁶⁷Zn": {"columns": "the atom (and its neighbours), its shortest and longest bonds in Å, C_Q in MHz in r²SCAN, LAK, HSE06 and semicore r²SCAN, and η in r²SCAN", "rows": ["56 (4 O) 1.91 2.06 -19.5 -19.7 -20.2 -20.0 0.54", "57 (5 O) 1.98 2.17 23.2 23.7 23.4 24.4 0.43", "58 (4 O) 1.87 2.05 -26.8 -27.2 -28.1 -27.8 0.32", "59 (4 O) 1.88 2.05 32.1 32.6 32.5 33.4 0.65", "60 (4 O) 1.93 2.08 13.4 13.7 -13.9 14.5 1.00", "61 (4 O) 1.90 2.29 37.8 38.6 38.3 38.8 0.25", "62 (4 O) 1.93 2.01 13.4 13.7 13.7 14.4 0.61", "63 (4 O) 1.93 2.05 -19.7 -20.0 -20.5 -20.8 0.82", "64 (5 O) 1.92 2.23 -27.8 -28.2 -29.0 -28.2 0.34", "65 (4 O) 1.89 2.09 26.6 27.0 27.1 27.4 0.83", "66 (4 O) 1.96 2.11 22.7 23.3 23.1 23.1 0.27", "67 (5 O) 1.95 2.22 -16.9 -17.3 -17.5 17.6 0.92", "68 (4 O) 2.00 2.08 19.5 20.0 19.6 21.5 0.31", "69 (4 O) 1.96 2.16 14.3 14.7 14.8 15.5 0.89"], "mean_size_of_C_Q_MHz": {"all": {"r²SCAN": 22.4, "LAK": 22.8, "HSE06": 23.0, "semicore r²SCAN": 23.4}, "the 11 with 4 O": {"r²SCAN": 22.3, "LAK": 22.8, "HSE06": 22.9, "semicore r²SCAN": 23.4}, "the 3 with 5 O": {"r²SCAN": 22.6, "LAK": 23.1, "HSE06": 23.3, "semicore r²SCAN": 23.4}}}, "¹⁷O": {"columns": "the atom (and its neighbours), its shortest and longest bonds in Å, C_Q in MHz in r²SCAN, LAK, HSE06 and semicore r²SCAN, and η in r²SCAN", "rows": ["70 (In2Zn2) 1.95 2.22 -2.47 -2.27 -2.62 -2.47 0.91", "71 (In2Zn2) 2.00 2.12 2.11 2.02 2.18 2.09 0.05", "72 (In2Zn2) 1.88 2.22 2.89 2.75 -3.05 2.89 0.97", "73 (In3Zn) 1.87 2.27 2.69 2.62 2.69 2.68 0.87", "74 (In3Zn) 2.02 2.25 2.62 2.48 2.77 2.62 0.62", "75 (In2Ga2) 1.90 2.62 4.79 4.58 4.93 4.80 0.44", "76 (InGa2Zn) 1.86 2.30 3.36 -3.25 3.42 3.36 0.99", "77 (In3Zn) 1.96 2.24 -1.93 -1.87 -1.99 -1.93 0.77", "78 (In3) 2.05 2.22 6.08 5.57 6.38 6.08 0.23", "79 (InGaZn2) 1.97 2.14 -1.81 -1.75 -1.82 -1.81 0.65", "80 (In3Zn) 2.16 2.27 2.15 2.05 2.29 2.14 0.64", "81 (In3) 2.07 2.08 5.63 5.13 5.95 5.63 0.34", "82 (In3Zn) 2.03 2.24 2.22 2.07 2.35 2.21 0.81", "83 (In2GaZn) 1.93 2.34 2.39 2.31 2.48 2.39 0.26", "84 (In3) 2.03 2.13 4.68 4.29 4.96 4.68 0.31", "85 (In3GaZn) 2.09 2.29 1.42 1.38 1.45 1.40 0.78", "86 (In2GaZn) 1.86 2.53 2.24 2.11 2.28 2.23 0.64", "87 (In2Ga) 1.85 2.21 4.23 3.99 4.39 4.23 0.67", "88 (In2Ga) 1.83 2.09 5.47 5.00 5.77 5.47 0.22", "89 (In3) 2.08 2.18 4.67 4.43 4.86 4.66 0.63", "90 (In2Zn) 2.00 2.12 5.42 5.04 5.67 5.41 0.48", "91 (In2Ga) 1.82 2.19 3.77 3.51 3.98 3.77 0.42", "92 (In3Zn) 1.96 2.18 1.44 1.35 1.51 1.44 0.88", "93 (In2Ga) 1.93 2.19 4.38 4.10 4.57 4.38 0.58", "94 (In3Zn) 2.07 2.21 -3.19 -3.10 -3.26 -3.19 0.27", "95 (In4) 2.05 2.53 -2.41 -2.15 -2.59 -2.39 0.38", "96 (In2Ga) 1.91 2.28 4.97 4.60 5.23 4.98 0.37", "97 (InGaZn) 1.85 2.21 5.61 5.25 5.84 5.62 0.36", "98 (In2GaZn) 1.85 2.64 3.75 3.52 3.88 3.75 0.77", "99 (In2GaZn) 1.98 2.23 -3.53 -3.34 -3.71 -3.51 0.64", "100 (In3Zn) 2.02 2.26 2.15 1.97 2.32 2.15 0.37", "101 (InZn2) 1.96 2.01 5.49 5.07 5.69 5.49 0.28", "102 (InGa2) 1.81 2.17 4.81 4.45 5.07 4.82 0.22", "103 (In2GaZn) 1.89 2.28 2.25 2.03 2.46 2.27 0.81", "104 (In3Ga) 2.07 2.57 3.15 -2.94 3.35 3.16 0.94", "105 (Ga3) 1.85 1.99 5.05 4.73 5.26 5.07 0.17", "106 (In4) 2.12 2.26 2.80 2.58 2.94 2.78 0.53", "107 (In4) 2.12 2.31 3.11 3.02 3.18 3.12 0.49", "108 (In2GaZn) 1.91 2.29 3.37 3.13 3.57 3.38 0.68", "109 (In2Zn) 1.93 2.08 4.69 4.20 5.02 4.69 0.86", "110 (In4) 2.05 2.22 -2.44 -2.25 -2.57 -2.43 0.40", "111 (In2GaZn) 1.85 2.21 1.96 1.87 2.06 1.97 0.91", "112 (In2Zn2) 1.89 2.19 -1.59 -1.56 -1.60 -1.56 0.48", "113 (In2Ga) 1.83 2.20 5.33 4.96 5.62 5.34 0.19", "114 (In3Ga) 2.08 2.41 0.93 1.00 0.84 0.91 0.71", "115 (In2GaZn) 1.80 2.23 -3.53 -3.36 -3.62 -3.52 0.52", "116 (In3Ga) 1.86 2.35 -2.59 -2.55 -2.61 -2.58 0.21", "117 (In2Ga) 1.82 2.12 5.37 5.05 5.55 5.37 0.42", "118 (In2Ga) 1.83 2.35 5.71 5.40 5.93 5.72 0.02", "119 (InGaZn) 1.87 2.13 4.27 3.96 4.48 4.28 0.30", "120 (In2Zn2) 2.05 2.17 2.21 2.07 2.35 2.20 0.79", "121 (InGaZn) 1.82 2.11 5.17 4.80 5.41 5.17 0.85", "122 (InGa2) 1.82 2.25 3.94 3.63 4.10 3.96 0.63", "123 (InGa2Zn) 1.92 2.20 3.53 3.42 3.63 3.52 0.83", "124 (In2Zn2) 1.99 2.14 2.47 2.35 -2.57 2.47 0.91", "125 (In2Ga2) 1.94 2.24 1.69 1.51 1.85 1.70 0.54", "126 (InGaZn) 1.85 2.25 2.02 1.88 2.11 2.02 0.35", "127 (In3Ga) 2.05 2.28 -1.99 -1.89 -2.08 -1.97 0.69", "128 (InGaZn2) 1.94 2.28 -2.48 -2.39 -2.54 -2.48 0.49", "129 (In2Ga) 1.86 2.08 6.24 5.87 6.46 6.23 0.54", "130 (In3Zn) 2.04 2.16 2.76 2.58 2.92 2.75 0.42", "131 (In3) 2.02 2.11 5.02 4.55 5.32 5.01 0.76", "132 (In2Ga) 1.85 2.12 4.21 3.92 4.42 4.22 0.12", "133 (In3Zn) 1.90 2.35 3.15 3.01 -3.24 3.14 0.96", "134 (InGaZn) 1.82 2.21 -4.54 -4.31 -4.70 -4.55 0.45", "135 (In2Ga) 1.94 2.12 3.95 3.63 4.16 3.96 0.44", "136 (In3) 2.06 2.17 3.04 2.85 3.25 3.03 0.45", "137 (In3Zn) 2.07 2.32 2.40 2.27 2.45 2.39 0.43", "138 (In3Zn) 2.00 2.33 1.15 1.06 1.19 1.14 0.86", "139 (In3Zn) 1.99 2.21 -1.68 -1.62 -1.69 -1.67 0.44", "140 (In4) 2.18 2.26 2.05 1.96 2.11 2.03 0.95", "141 (InGaZn2) 1.88 2.35 -2.82 -2.72 -2.93 -2.82 0.39", "142 (InGaZn) 1.92 2.06 4.17 4.01 4.29 4.17 0.50", "143 (In3Zn) 2.03 2.30 3.45 3.36 3.54 3.42 0.48", "144 (In4) 2.23 2.30 2.55 2.38 2.73 2.55 0.56", "145 (In4) 2.09 2.31 -1.83 -1.62 -1.99 -1.81 0.36", "146 (In3Ga) 2.00 2.31 -1.99 -1.89 -2.05 -2.00 0.82", "147 (In3Zn) 1.97 2.21 2.65 2.51 2.80 2.65 0.87", "148 (In3Ga) 1.98 2.27 2.81 2.64 2.88 2.79 0.32", "149 (InGa2) 1.86 2.05 6.06 5.81 6.23 6.07 0.47", "150 (In2Ga) 1.87 2.03 5.36 4.86 5.66 5.36 0.10", "151 (In4) 2.12 2.37 -2.14 -2.08 -2.23 -2.12 0.73", "152 (In2Ga) 1.82 2.09 5.08 4.66 5.35 5.08 0.23", "153 (In2GaZn) 1.92 2.31 2.04 1.96 2.08 2.03 0.79", "154 (In3) 2.05 2.11 5.78 5.38 6.06 5.76 0.37", "155 (In4) 2.11 2.61 3.98 3.79 4.13 3.96 0.29", "156 (In4) 2.15 2.26 -1.79 -1.75 -1.83 -1.78 0.30", "157 (In3) 2.00 2.07 5.25 4.71 5.55 5.25 0.47", "158 (In2Ga) 1.87 2.13 3.95 3.64 4.20 3.96 0.43", "159 (In4) 2.08 2.36 -2.02 -1.84 -2.16 -2.02 0.12", "160 (In3Ga) 1.89 2.35 -1.97 -1.90 -2.00 -1.96 0.55", "161 (In2GaZn) 1.99 2.35 3.18 3.02 3.26 3.19 0.15", "162 (In3Zn) 2.09 2.30 -2.35 -2.23 -2.42 -2.35 0.33", "163 (In3Ga) 1.98 2.47 2.07 1.96 2.17 2.06 0.98", "164 (In3Zn) 2.02 2.41 2.15 2.03 2.31 2.14 0.74", "165 (In3Ga) 1.87 2.35 3.32 3.14 3.40 3.31 0.64", "166 (In2GaZn) 1.94 2.27 2.00 1.85 2.12 1.99 0.91", "167 (InGa3) 1.93 2.41 -2.03 -1.98 -2.06 -2.03 0.94"], "mean_size_of_C_Q_MHz": {"all": {"r²SCAN": 3.32, "LAK": 3.12, "HSE06": 3.47, "semicore r²SCAN": 3.32}, "the 35 with 3 metals": {"r²SCAN": 4.84, "LAK": 4.49, "HSE06": 5.07, "semicore r²SCAN": 4.84}, "the 62 with 4 metals": {"r²SCAN": 2.49, "LAK": 2.37, "HSE06": 2.59, "semicore r²SCAN": 2.49}}}, "run_times": ["r²SCAN ground state, with core levels and field gradients, in VASP (168 atoms): 625 s on 16 vCPUs (Intel Xeon).", "LAK ground state, with core levels and field gradients, in VASP (168 atoms): 808 s on 16 vCPUs (AMD EPYC).", "HSE06 ground state, with core levels and field gradients, in VASP (168 atoms): 2,259 s on 16 vCPUs (AMD EPYC).", "semicore r²SCAN ground state, with core levels and field gradients, in VASP (168 atoms): 2,373 s on 16 vCPUs (AMD EPYC)."]}